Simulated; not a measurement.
{"title": "Co-reactant's ligand exchange, on α-cristobalite SiO₂(101) with 4.9 single silanols per nm²: first SiH(NMe₂)₃ binds at O–H and loses NMe₂ as HNMe₂; and in this step AcOH replaces the grafted group's NMe₂ with OAc, releasing HNMe₂", "sort": "co-reactant's ligand exchange", "process": "Steps of this sort occur in a co-reactant's half-cycle of atomic layer deposition. These molecules and this surface are one of many combinations that were calculated for comparison, and need not be a working process.", "equation": "O–SiH(NMe₂)₂* + AcOH → O–SiH(NMe₂)(OAc)* + HNMe₂", "notation": "A star marks what is bound to the surface. The atoms before a grafted atom count the surface's hydrogens that its ligands have taken, and it may be bonded to more. NMe₂ is dimethylamido.", "surface": "α-cristobalite SiO₂(101) with 4.9 single silanols per nm², carrying the product of O–H* + SiH(NMe₂)₃ → O–SiH(NMe₂)₂* + HNMe₂. Its Si atom is bonded to one O of the face's own", "molecules": ["SiH(NMe₂)₃, tris(dimethylamino)silane (3DMAS)", "AcOH, acetic acid", "HNMe₂, dimethylamine"], "series": [{"series": "on α-cristobalite SiO₂(101) with 4.9 single silanols per nm²: first SiH(NMe₂)₃ binds at O–H and loses NMe₂ as HNMe₂; and in this step HY replaces the grafted group's NMe₂ with Y, releasing HNMe₂", "what_changes": "the molecule HY", "here": "AcOH"}], "method": {"slab": "The slab was cut from the bulk crystal, with two sheets of tetrahedra. Its lowest layers are held at the bulk's places, and their cut bonds are capped with H. Its top was annealed with the learned potential PET-MAD-S 1.6, and r²SCAN+rVV10 then chose among several forms. The cell has r²SCAN+rVV10's own lattice constants. For this record DFT relaxed all but the 40 held atoms of the slab's 131 (Si₃₃C₄H₂₈N₂O₆₄), in a periodic cell of 12.86 by 12.86 Å at 99° (1.63 nm²) that is 27.5 Å high. Any DFT that went into making the slab beforehand, as for its lattice constants, was done in our DFT code, another plane-wave PAW code.", "dft": "Plane-wave PAW DFT in VASP 6.6.1, with a cutoff of 500 eV, the Γ point alone, Gaussian smearing of 0.01 eV and a dipole correction. Each gas is one molecule in a box, at the same cutoff. The PAW datasets are VASP's C_GW_new, H_GW, N_GW_new, O_GW_new and Si, whose projectors are applied in real space on slabs. Structures were converged on r²SCAN+rVV10's own forces, to 0.03 eV/Å unless a doubt says otherwise, by our optimiser, in which a learned potential only chooses the next point. Each energy is then a single point from a fresh start, with its total moment held at a whole number. Where a closed shell on a slab had orbitals that polarise easily, or a narrow gap, a start with opposed moments was tried too, and a triplet if that won, if the gap was narrow or, in r²SCAN+rVV10, if one atom had filled and empty levels close together. A molecule with a small gap was tried at other total moments. Other methods began from r²SCAN+rVV10's moments, and on a slab kept an open shell's total. The lowest state is given, and that search can miss a lower one. The values in HSE06-D3(BJ), rev-vdW-DF2 and RPBE are such single points on r²SCAN+rVV10's structures, and not those methods' own minima or saddles. RPBE has no dispersion term, so can put a state that dispersion binds, as it does a large adsorbed molecule, far too high. Short launches in RPBE start each run, seed its spins, and print the charges of r²SCAN+rVV10's orbitals, which they then hold still. Their energies and forces, of which VASP can warn, aren't used.", "search": "Paths were searched with the potential PET-MAD (PET-MAD-S 1.6, learned from r²SCAN without spin), with D3(BJ) added. From 4 choices of reacting atoms it relaxed 224 poses with the bonds half made, tried to climb from 32 of them to saddles, and drove the bonds from 20 other starts, and found 47 paths, repeats included. The choices were of these sorts: at the grafted Si, with the molecule's hydrogen going straight to the NMe₂; at the grafted Si, with the acid's other oxygen binding. A second learned potential made 164 further searches for saddles and relaxed 200 poses of the adsorbed gas. The path that is given began as the second potential's proposal. 5 of the lowest paths were then tried in DFT. The record gives one that runs downhill from the gas if there is one, and otherwise the lowest, preferring those without side reactions. Each saddle has a negative curvature in DFT, and was followed down on both sides. A lower path, or another reaction altogether, may exist. Any barrier between the gas and the path's start wasn't searched for in DFT.", "clusters": "A value “on a cluster” is the slab's in HSE06-D3(BJ), plus the named method's less HSE06-D3(BJ)'s on C4H14N2O3Si, which is cut from each structure around the reacting atoms, with H on its 3 cut bonds. A gas is its own cluster. Those runs are PySCF's, all-electron and scalar-relativistic (X2C), with density fitting and no counterpoise correction. The functionals are in x2c-TZVPPall with added diffuse functions, and the VV10 and rVV10 terms are evaluated on densities that were converged without them. CCSD(T) is on restricted Hartree–Fock orbitals in x2c-TZVPPall, with a frozen core, and without the empty natural orbitals that MP2 and HSE06 hardly fill. MP2 adds those orbitals and the step to x2c-QZVPPall with diffuse functions, without extrapolating. Whatever the cluster leaves out, such as most of a molecule's binding by dispersion, stays the hybrid's. As a test of the cut, the change from r²SCAN+rVV10 to HSE06-D3(BJ) in the reaction energy differs by 0.05 eV between cluster and slab, or 14% of that value. In six other cases, ωB97M-V's values on a cluster lay a mean 0.07 eV (6%) from its values on the whole slab in our DFT code, mostly binding more, and 0.19 eV (25%) for one adsorption.", "zero_point_terms": "They are harmonic, from the vibrations of 16 atoms at and around the reacting bonds, with all the others held. Each is for r²SCAN+rVV10's own states, and needn't suit a method whose value is between others. None is given for a value whose free molecule isn't wholly among those atoms. DFT's are from central differences of 0.03 Å, which soften the turning of an X–H, so that a free H₂'s or HF's reads up to about 200i cm⁻¹. "}, "known_errors": ["This sort of step missed our check against measurements. Against 4 measured apparent activation energies, of silanes with silica's OH and of water with Al–CH₃, with zero-point terms added, r²SCAN+rVV10 was off by 0.27 eV on average (31% of their mean size), and too low in 2. On the same structures the error was 0.26 eV (30%) in HSE06-D3(BJ), 0.28 eV (33%) in rev-vdW-DF2, 0.48 eV (56%) in RPBE. Of 5 differences over 0.3 eV between those cases, r²SCAN+rVV10 had the right sign in 3, and was off by 0.45 eV (55%) on average. One reference was measured in supercritical CO₂, and one is our slope through two measured rates. No barrier of a metal precursor, or on a nitride, was checked. As a rough test of energies, one molecule's ligand exchanges in r²SCAN+rVV10 released this share of a whole cycle's measured heat, which includes the film's condensation: 72% for Al₂O₃. These checks, and any counts of repeated searches, are from calculations in our DFT code, another code. On our DFT code's structures for 81 cases, VASP's barriers and energies differed from that code's by a mean 0.016 eV in r²SCAN+rVV10 (1.4% of their mean size), by 0.009 eV or less in HSE06-D3(BJ) and RPBE (under 1%), and by 0.031 eV in rev-vdW-DF2 (3%). In the 38 quickest of 64 cases that were repeated whole, r²SCAN+rVV10's values differed by a median 0.013 eV (1%). But three of those searches ended with another path or site, and had values up to fourfold, or 1.5 eV, apart.", "In 97 random steps of this kind, searched with one potential, a second search with twice the tries found a path more than 0.1 eV lower, or one with no barrier, in 16, where barriers averaged 0.9 eV. Three slower ones hadn't ended, and neither search can find a mechanism that wasn't among its routes.", "In our DFT code, a finer k-mesh moved barriers and reaction energies by under 0.01 eV on average (under 1%), and by 0.17 eV at most.", "Energies are electronic ones, extrapolated to no smearing, with no zero-point, thermal or entropy terms and no spin–orbit coupling. They hold for this slab and coverage, and the slab's size wasn't varied for this case."], "doubts": ["Some of these results are doubtful; see the notes after them."], "reacting_bonds": {"site_and_mechanism": "at the grafted Si, with the molecule's hydrogen going straight to the NMe₂", "bonds_to_form": ["H139–N115", "Si112–O135"], "bonds_to_break": ["O135–H139"], "bonds_free_to_break_or_stay": ["Si112–N115"]}, "outcome": "Two saddles were found on the path. The path's largest rise is from the adsorbed complex to the products apart.", "values": [{"quantity": "barrier, for a later part of the step", "definition": "The energy of saddle 2 less that of the adsorbed complex. It's the path's largest rise from a minimum to a later saddle. The path itself starts 0.04 eV above the latter, and no barrier between those two was calculated. In RPBE, another of the path's saddles or minima gives a larger value, which is the one given.", "eV": {"r²SCAN+rVV10": 0.5, "CCSD(T) on a cluster": 0.43, "HSE06-D3(BJ)": 0.54, "rev-vdW-DF2": 0.55, "RPBE": 0.3, "ωB97M-V on a cluster": 0.43}, "agreement": "The slab's 3 methods with dispersion span 0.05 eV, or 10% of r²SCAN+rVV10's value.", "zero_point_term_to_add_eV": {"r²SCAN+rVV10": 0.04}}, {"quantity": "saddle's energy from the gas, for a later part of the step", "definition": "The energy of saddle 2 less that of the reactants apart. It's negative where the saddle lies below the gas's level. In RPBE, another of the path's saddles or minima gives a larger value, which is the one given.", "eV": {"r²SCAN+rVV10": -0.4, "CCSD(T) on a cluster": -0.36, "HSE06-D3(BJ)": -0.31, "rev-vdW-DF2": -0.28, "RPBE": 0.22, "ωB97M-V on a cluster": -0.36}, "agreement": "The slab's 3 methods with dispersion agree on the sign, and span 0.12 eV, or 30% of r²SCAN+rVV10's value. RPBE, without dispersion, has the opposite sign to r²SCAN+rVV10."}, {"quantity": "reverse barrier, for a part of the step", "definition": "The energy of saddle 2 less that of the path's end. It's the largest such rise on the way back from the path's end. In RPBE, another of the path's saddles or minima gives a larger value, which is the one given.", "eV": {"r²SCAN+rVV10": 0.41, "CCSD(T) on a cluster": 0.48, "HSE06-D3(BJ)": 0.45, "rev-vdW-DF2": 0.42, "RPBE": 0.57, "ωB97M-V on a cluster": 0.45}, "agreement": "The slab's 3 methods with dispersion span 0.04 eV, or 10% of r²SCAN+rVV10's value.", "zero_point_term_to_add_eV": {"r²SCAN+rVV10": 0.05}}, {"quantity": "largest rise", "definition": "Each method's own largest rise from one state to a later one, between the reactants and the products, among the states that it calculated. In r²SCAN+rVV10 it's from the adsorbed complex to the products apart.", "eV": {"r²SCAN+rVV10": 0.58, "CCSD(T) on a cluster": 0.45, "HSE06-D3(BJ)": 0.54, "rev-vdW-DF2": 0.58, "RPBE": 0.3, "ωB97M-V on a cluster": 0.45}, "agreement": "The slab's 3 methods with dispersion span 0.04 eV, or 7% of r²SCAN+rVV10's value.", "zero_point_term_to_add_eV": {"r²SCAN+rVV10": -0.04}}, {"quantity": "adsorption energy", "definition": "The energy of the adsorbed complex less that of the reactants apart. It's negative where the gas binds, before it reacts. Only places near the reacting sites were searched.", "eV": {"r²SCAN+rVV10": -0.9, "CCSD(T) on a cluster": -0.79, "HSE06-D3(BJ)": -0.85, "rev-vdW-DF2": -0.82, "RPBE": -0.08, "ωB97M-V on a cluster": -0.79}, "agreement": "The slab's 3 methods with dispersion agree on the sign, and span 0.08 eV, or 9% of r²SCAN+rVV10's value. RPBE, without dispersion, has the same sign as r²SCAN+rVV10."}, {"quantity": "reaction energy", "definition": "The energy of the products apart less that of the reactants apart. It's negative where the step releases energy. The surface after was relaxed from this path's end, and may not be in its lowest form.", "eV": {"r²SCAN+rVV10": -0.32, "CCSD(T) on a cluster": -0.39, "HSE06-D3(BJ)": -0.33, "rev-vdW-DF2": -0.24, "RPBE": -0.51, "ωB97M-V on a cluster": -0.35}, "agreement": "The slab's 3 methods with dispersion agree on the sign, and span 0.09 eV, or 28% of r²SCAN+rVV10's value. RPBE, without dispersion, has the same sign as r²SCAN+rVV10."}, {"quantity": "reaction energy to the lowest product found", "definition": "The same equation's energy, to the lowest product of a separate search over sites and conformers, which a learned potential proposed and DFT relaxed. No path to that product was calculated. This case's series take this value. Its route or site, before it relaxed: at the grafted Si, with the acid's other oxygen binding. In it Si112 is bonded to H113, O104, O134 and N115; O134 is bonded to C133 and Si112; O135 is bonded to C133. It's the lower of the two in r²SCAN+rVV10, but in RPBE the product of the plain reaction energy lies lower.", "eV": {"r²SCAN+rVV10": -0.5, "HSE06-D3(BJ)": -0.47, "rev-vdW-DF2": -0.41, "RPBE": -0.44}, "agreement": "The slab's 3 methods with dispersion agree on the sign, and span 0.09 eV, or 18% of r²SCAN+rVV10's value. RPBE, without dispersion, has the same sign as r²SCAN+rVV10."}, {"quantity": "reaction energy before anything leaves", "definition": "The energy of the path's end less that of the reactants apart.", "eV": {"r²SCAN+rVV10": -0.81, "CCSD(T) on a cluster": -0.83, "HSE06-D3(BJ)": -0.75, "rev-vdW-DF2": -0.7, "RPBE": -0.35, "ωB97M-V on a cluster": -0.81}, "agreement": "The slab's 3 methods with dispersion agree on the sign, and span 0.11 eV, or 14% of r²SCAN+rVV10's value. RPBE, without dispersion, has the same sign as r²SCAN+rVV10."}, {"quantity": "desorption energy of what leaves", "definition": "The energy of the products apart less that of the path's end. It includes the surface's relaxation afterwards, and no barrier to it was searched for.", "eV": {"r²SCAN+rVV10": 0.48, "CCSD(T) on a cluster": 0.45, "HSE06-D3(BJ)": 0.42, "rev-vdW-DF2": 0.45, "RPBE": -0.17, "ωB97M-V on a cluster": 0.45}, "agreement": "The slab's 3 methods with dispersion agree on the sign, and span 0.06 eV, or 12% of r²SCAN+rVV10's value. RPBE, without dispersion, has the opposite sign to r²SCAN+rVV10.", "zero_point_term_to_add_eV": {"r²SCAN+rVV10": -0.03}}], "notes": ["Where two minima follow each other on the path, the saddle between them wasn't located. They can differ in conformation or in bonding.", "No rate is given, since the barrier or the vibrations that were calculated don't support one.", "HSE06-D3(BJ)'s exact exchange is on VASP's coarser grid (PRECFOCK = Fast). "], "states": {"about": "All of these are r²SCAN+rVV10's, unless a key names another method. An atom's number is its place in the cell, and a bonded neighbour is any atom within about 1.3 times the sum of the covalent radii, which at a saddle can be a mere contact. Energies count from the surface before the step, with any arriving gas far away. An imaginary wavenumber is from DFT's curvature along a direction that the optimiser's model gave, so its size is roughly a lower limit. Stiff vibrations are the harmonic ones above 1300 cm⁻¹, of the atoms around the reacting bonds alone. A slab's gap and edges are those of the whole thin slab at its k-points, surface states and underside included, so they aren't the material's own. Where a molecule has no bound empty level, its LUMO is a state of its box. The dipole is the whole cell's, and is positive where its positive end is on top. Bader's charges are from VASP's smooth valence density, in basins that critic2 found, and in tests lay up to 0.23 e from those of our DFT code (about 6% of Si's, and 10% of H's). ", "in_order": [{"state": "the surface before the step", "is": "a minimum", "lengths_Å": {"Si112–N115": 1.76}, "bonded_neighbours_Å": {"Si112": "H113 1.48, O104 1.63, N124 1.69, N115 1.76", "N115": "C116 1.47, C114 1.47, Si112 1.76"}, "bader_charges_e": {"Si112": 3.01, "N115": -1.5}, "gap_eV": {"r²SCAN+rVV10": 4.43, "HSE06-D3(BJ)": 5.27}, "band_edges_from_the_vacuum_eV": {"r²SCAN+rVV10": {"highest_filled": -5.45, "lowest_empty": -1.02}, "HSE06-D3(BJ)": {"highest_filled": -6.13, "lowest_empty": -0.86}}, "dipole_e_Å": 0.43}, {"state": "the arriving gas", "is": "a molecule of C₂H₄O₂", "lengths_Å": {"O135–H139": 0.97}, "stiff_vibrations_per_cm": [1538, 3710], "bonded_neighbours_Å": {"O135": "H139 0.97, C133 1.36", "H139": "O135 0.97"}, "bader_charges_e": {"O135": -1.2, "H139": 0.65}, "homo_lumo_gap_eV": {"r²SCAN+rVV10": 6.02, "HSE06-D3(BJ)": 7.21}}, {"state": "the adsorbed complex", "is": "a minimum off the path, the lowest that was found with the gas whole, which may lie at another site", "energy_eV": -0.9, "lengths_Å": {"O135–H139": 1.01, "H139–N124": 1.74, "O134–H102": 1.68}, "bonded_neighbours_Å": {"H102": "O99 0.99", "N124": "C123 1.46, C125 1.47, Si112 1.73", "O134": "C133 1.23", "O135": "H139 1.01, C133 1.32", "H139": "O135 1.01"}, "bader_charges_e": {"H102": 0.7, "N124": -1.54, "O134": -1.24, "O135": -1.25, "H139": 0.67, "sum over the atoms from the gas": -0.03}, "gap_eV": {"r²SCAN+rVV10": 5.28, "HSE06-D3(BJ)": 6.08}, "dipole_e_Å": 0.68}, {"state": "the path's start", "is": "a minimum", "energy_eV": -0.86, "lengths_Å": {"H139–N115": 1.1, "Si112–O135": 3.76, "O135–H139": 1.5, "Si112–N115": 1.83}}, {"state": "saddle 1", "is": "a saddle", "energy_eV": -0.42, "lengths_Å": {"H139–N115": 1.04, "Si112–O135": 2.56, "O135–H139": 2.35, "Si112–N115": 1.89}, "angles_deg": {"O135–H139–N115": 99, "Si112–N115–H139": 101, "H139–O135–Si112": 56, "N115–Si112–O135": 73}, "bonded_neighbours_Å": {"Si112": "H113 1.46, O104 1.64, N124 1.68, N115 1.89", "N115": "H139 1.04, C116 1.49, C114 1.49, Si112 1.89", "O135": "C133 1.25", "H139": "N115 1.04"}, "bader_charges_e": {"Si112": 2.97, "N115": -1.39, "O135": -1.26, "H139": 0.52}, "gap_eV": {"r²SCAN+rVV10": 4.45, "HSE06-D3(BJ)": 5.25}, "dipole_e_Å": 0.52}, {"state": "intermediate 1", "is": "a minimum", "energy_eV": -0.52, "lengths_Å": {"H139–N115": 1.03, "Si112–O135": 1.94, "O135–H139": 2.43, "Si112–N115": 1.96}}, {"state": "intermediate 2", "is": "a minimum", "energy_eV": -0.5, "lengths_Å": {"H139–N115": 1.03, "Si112–O135": 1.8, "O135–H139": 2.31, "Si112–N115": 2.07}}, {"state": "saddle 2", "is": "a saddle", "energy_eV": -0.4, "lengths_Å": {"H139–N115": 1.02, "Si112–O135": 1.73, "O135–H139": 2.48, "Si112–N115": 2.57}, "angles_deg": {"O135–H139–N115": 92, "Si112–N115–H139": 90, "H139–O135–Si112": 79, "N115–Si112–O135": 75}, "bonded_neighbours_Å": {"Si112": "H113 1.48, O104 1.64, O135 1.73, N124 1.69", "N115": "H139 1.02, C116 1.46, C114 1.47", "O135": "C133 1.31, Si112 1.73", "H139": "N115 1.02"}, "bader_charges_e": {"Si112": 3.03, "N115": -1.17, "O135": -1.4, "H139": 0.45}, "gap_eV": {"r²SCAN+rVV10": 3.75, "HSE06-D3(BJ)": 4.91}, "dipole_e_Å": 0.57}, {"state": "intermediate 3", "is": "a minimum", "energy_eV": -0.78, "lengths_Å": {"H139–N115": 1.01, "Si112–O135": 1.68, "O135–H139": 3.64, "Si112–N115": 4.39}}, {"state": "the path's end", "is": "a minimum", "energy_eV": -0.81, "lengths_Å": {"H139–N115": 1.02, "Si112–O135": 1.69, "O135–H139": 3.62, "Si112–N115": 4.3}, "bonded_neighbours_Å": {"Si112": "H113 1.47, O104 1.63, O135 1.69, N124 1.68", "N115": "H139 1.02, C116 1.45, C114 1.45", "O135": "C133 1.33, Si112 1.69", "H139": "N115 1.02"}, "bader_charges_e": {"Si112": 3.04, "N115": -1.19, "O135": -1.39, "H139": 0.47}, "gap_eV": {"r²SCAN+rVV10": 4.03, "HSE06-D3(BJ)": 4.99}, "dipole_e_Å": 0.46}, {"state": "the surface after the step", "is": "a minimum", "lengths_Å": {"Si112–O135": 1.71}, "stiff_vibrations_per_cm": [1411, 2290], "bonded_neighbours_Å": {"Si112": "H113 1.47, O104 1.63, O135 1.71, N124 1.68", "O135": "C133 1.32, Si112 1.71"}, "bader_charges_e": {"Si112": 3.04, "O135": -1.38}, "gap_eV": {"r²SCAN+rVV10": 4.03, "HSE06-D3(BJ)": 5.18}, "band_edges_from_the_vacuum_eV": {"r²SCAN+rVV10": {"highest_filled": -5.5, "lowest_empty": -1.47}, "HSE06-D3(BJ)": {"highest_filled": -6.21, "lowest_empty": -1.03}}, "dipole_e_Å": 0.48}, {"state": "the leaving gas", "is": "a molecule of C₂H₇N", "lengths_Å": {"H139–N115": 1.01}, "bonded_neighbours_Å": {"N115": "H139 1.01, C114 1.45, C116 1.45", "H139": "N115 1.01"}, "bader_charges_e": {"N115": -1.14, "H139": 0.39}, "homo_lumo_gap_eV": {"r²SCAN+rVV10": 5.13, "HSE06-D3(BJ)": 5.61}}]}, "structures": {"about": "Positions in Å of the reacting groups and the atoms that hold them, with the vacuum along +z. The slab is periodic in its plane, so two bonded atoms may be printed a cell apart. The minima and saddles are r²SCAN+rVV10's.", "the path's start": "O104 5.01 11.56 14.24; Si112 5.51 12.03 15.70; H113 6.93 11.80 16.02; C114 3.36 10.27 16.20; N115 4.56 10.91 16.80; C116 4.25 11.53 18.11; H117 3.64 9.74 15.30; H118 2.61 11.02 15.96; H119 2.95 9.57 16.93; H120 3.49 12.30 17.99; H121 5.16 11.98 18.53; H122 3.90 10.75 18.79; N124 5.14 13.65 16.03; C132 7.29 7.04 16.98; C133 6.57 8.35 16.74; O134 6.69 8.90 15.59; O135 5.87 8.84 17.65; H136 6.88 6.28 16.31; H137 7.18 6.72 18.02; H138 8.35 7.15 16.73; H139 5.21 10.06 17.07", "saddle 1": "O104 4.85 11.73 14.26; Si112 5.85 11.47 15.54; H113 7.09 10.94 14.99; C114 3.42 9.93 15.75; N115 4.72 10.22 16.41; C116 4.47 10.58 17.84; H117 3.59 9.60 14.73; H118 2.81 10.82 15.74; H119 2.92 9.13 16.31; H120 3.82 11.45 17.86; H121 5.41 10.80 18.33; H122 3.97 9.74 18.33; N124 5.97 12.91 16.41; C132 9.00 8.63 17.26; C133 7.67 9.20 16.83; O134 6.99 8.53 15.96; O135 7.28 10.29 17.31; H136 8.90 7.57 17.49; H137 9.41 9.18 18.11; H138 9.70 8.70 16.42; H139 5.32 9.38 16.39", "saddle 2": "O104 4.90 11.63 14.31; Si112 5.19 12.25 15.80; H113 6.06 13.43 15.55; C114 2.93 9.39 15.84; N115 4.11 10.01 16.45; C116 4.10 9.81 17.90; H117 2.93 9.58 14.77; H118 2.02 9.81 16.27; H119 2.91 8.30 16.00; H120 3.26 10.35 18.33; H121 5.02 10.22 18.34; H122 4.01 8.76 18.18; N124 3.93 12.96 16.70; C132 8.53 10.43 17.07; C133 7.21 10.41 16.35; O134 6.92 9.53 15.54; O135 6.42 11.40 16.66; H136 9.08 9.51 16.90; H137 8.36 10.60 18.14; H138 9.11 11.28 16.70; H139 4.91 9.53 16.06", "the path's end": "O104 5.04 11.58 14.25; Si112 5.87 12.06 15.57; H113 7.33 12.08 15.41; C114 2.83 9.47 16.00; N115 3.72 8.46 16.55; C116 3.13 7.77 17.68; H117 3.27 9.89 15.09; H118 2.70 10.28 16.72; H119 1.83 9.08 15.74; H120 2.98 8.48 18.50; H121 3.80 6.99 18.04; H122 2.15 7.32 17.46; N124 5.33 13.58 16.05; C132 6.30 9.00 17.99; C133 6.11 9.69 16.68; O134 6.60 9.28 15.62; O135 5.56 10.90 16.77; H136 6.38 7.92 17.84; H137 5.48 9.23 18.67; H138 7.23 9.37 18.43; H139 3.95 7.80 15.82"}, "notes_on_the_results": {"doubts": ["At the path's start O135–H139 parted already. No saddle was located for that, and one may lie higher."]}, "run_times": ["search for the lowest product with the learned potential PET-MAD and D3(BJ), 2 runs (139 to 141 atoms): 775 to 885 s each on 16 vCPUs (AMD EPYC, Intel Xeon).", "first guesses at the step's saddles with the learned potential PET-MAD and D3(BJ), 2 runs (139 to 141 atoms): 544 to 659 s each on 16 vCPUs (AMD EPYC, Intel Xeon).", "relaxations with a learned potential, and not DFT, 3 runs (129 to 139 atoms): 42 to 71 s each on one shared H100.", "checks of the proposed structures with the learned potential PET-MAD and D3(BJ), 3 runs (139 to 141 atoms): 64 to 344 s each on 8 vCPUs (AMD EPYC, Intel Xeon).", "search for the step's paths with the learned potential PET-MAD and D3(BJ) (139 atoms): 4,019 s on 16 vCPUs (Intel Xeon).", "searches for saddles and their ends with a learned potential, and not DFT, 3 runs (139 atoms): 38 to 127 s each on one shared H100.", "single points of a molecule or a capped cluster in HSE06-D3(BJ), ωB97M-V, r²SCAN+rVV10, in a triple-zeta basis, in PySCF, 8 runs (8 to 24 atoms): 38 to 210 s each on 8 vCPUs (AMD EPYC, Intel Xeon).", "CCSD(T) of a molecule or a capped cluster in a triple-zeta basis, with MP2 in a quadruple-zeta one, in PySCF, 3 runs (8 to 16 atoms): 24 to 218 s each on 8 vCPUs (AMD EPYC, Intel Xeon).", "CCSD(T) of a molecule or a capped cluster in a triple-zeta basis, with MP2 in a quadruple-zeta one, in PySCF, 5 runs (14 to 24 atoms): 248 to 1,419 s each on 16 vCPUs (AMD EPYC, Intel Xeon)."]}